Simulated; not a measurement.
{"formula": "BaLa2In2O7", "space_group": "P4_2/mnm", "property": "point defect", "of": {"defect": "F on O's site", "site": ["O", "8j", 0.3136, 0.3136, 0.29]}, "method": {"name": "r²SCAN supercell at one k-point, searched from several starting structures in PBEsol, corrected for its size, and set against HSE06's band edges", "program": "VASP 6.6.1, with our DFT code for the band edges and the permittivity, and pydefect 0.10.1 for the correction"}, "notes": ["Charges from +1 to −1 were calculated, in a supercell of 96 atoms whose images lie 8.4 Å apart. There, at one mean-value k-point, away from Γ, VASP relaxed 13 defect structures with PBEsol, and then, with r²SCAN, the best at each charge that the defect held. A relaxation stops, often at its first step in the second functional, once it is predicted to gain under 4 meV more in the first or 8 meV in the second, and that gain is counted. One that runs out of steps may have up to 50 meV left. The size correction (after Kumagai and Oba) uses a static permittivity of 22. Of three sites it is on the one that is lowest at a charge of +1, by 0.30 and 0.46 eV in PBEsol. Its other charges were started only there, and on another site its levels may differ. Of the five sites that O has, only three were calculated.", "The remaining notes are on the crystal's structure and ground state.", "The gap in r²SCAN is typically 20 to 30% too narrow, by our tests."], "values": {"host_band_gap_eV": 4.08, "stable_charges": [1, -1], "transition_levels": [{"charges": "+1/-1", "above_valence_band_eV": 3.32, "below_conduction_band_eV": 0.76}], "formation_energy_with_fermi_level_at_valence_band_top_eV": {"+1": -1.96, "0": 1.99, "-1": 4.69}, "formation_energy_with_fermi_level_in_mid_gap_eV": 0.09, "growth_for_these_energies": {"favours_the_defect": "most", "chemical_potentials_from_elements_at_0_K_eV": {"F": -4.96, "O": -3.19}, "in_equilibrium_with": ["elemental In", "solid LaInO₃ from the Materials Project", "solid BaF₂ from the Materials Project", "solid La₂O₃ from the Materials Project"]}}, "structure": {"cell": {"a": 5.942, "c": 20.798}, "sites": [["Ba", "4f", 0.2421, 0.2421, 0], ["La", "8j", 0.2257, 0.2257, 0.1846], ["In", "8j", 0.2424, 0.2424, 0.3989], ["O", "4e", 0, 0, 0.0914], ["O", "4e", 0, 0, 0.3679], ["O", "4g", 0.2969, 0.7031, 0], ["O", "8h", 0, 0.5, 0.1131], ["O", "8j", 0.3136, 0.3136, 0.29]], "relaxed_in": "r²SCAN", "starting_structure": "a measured one from the Crystallography Open Database"}, "ground_state": {"method": "r²SCAN", "program": "our DFT code", "energy_above_hull_meV_per_atom": 0, "magnetic_order": "none"}, "notes_on_the_results": {"notes": ["Aligned by the mean electrostatic potential, HSE06's valence-band top lies 0.65 eV below r²SCAN's, and its conduction-band bottom 0.17 eV above r²SCAN's, whose gap is 3.27 eV with the supercell's settings. Unless it is said below, a deep level stays put while those edges move, so its depth changes by that edge's shift.", "The level (+1/−1) takes more than one electron at once (negative U), and there the charge 0 lies 0.62 eV higher.", "At a charge of +1, it has 3 La at 2.41 to 2.62 Å, 1 In at 2.51 Å and 3 O at 2.89 Å, where O had 3 La at 2.31 to 2.52 Å, 1 In at 2.34 Å and 3 O at 2.92 to 2.96 Å. At a charge of −1, it has 4 La at 2.44 to 2.51 Å and 6 O at 2.70 to 2.86 Å, where O had 3 La at 2.31 to 2.52 Å, 1 In at 2.34 Å and 1 O at 2.96 Å (of which 1 La is now 4.81 Å away and 1 In is now 3.84 Å away), and lies 2.3 Å off the site, and one O atom has moved 2.6 Å towards the defect's site.", "At a charge of −1 the extra electrons spread widely from each of the search's usual starting structures that settled in PBEsol, whose conduction band lies too low. So four distorted starting structures were relaxed again at a k-point where that band lies 1.04 eV higher. The lowest structure that kept those electrons localised was relaxed in r²SCAN at the usual k-point, and kept them there too.", "F₂ and O₂ are taken as no richer than at 1000 K and 1 bar, and all else is at 0 K. With the Fermi level less than 1.96 eV above the valence-band top its energy is below zero, so it would form until it had pushed the Fermi level back.", "At a charge of −1 it has moved so far that it is really an interstitial beside a vacancy. Only the nearest neighbours are listed, so longer bonds may be left out. HSE06 often makes so wide a gap too narrow, by a few tenths of an eV or, in the widest, by over 2 eV, so levels may lie further from one edge or both than is given, and one just inside the true gap may be missed. The edges' error also passes into the formation energies of charged states, and of those with a shallow or localised carrier."], "on_the_method": {"known_error": "Twenty donors' levels were 0.15 eV from measured ones on average, but the seven deeper than 0.1 eV were 0.4 off and the worst 1.4; formation energies were 0.5 eV off for Schottky and Frenkel pairs, nearly all in halides, and a like calculation of neutral oxygen vacancies was 0.8 eV off."}}, "run_times": {"this_property": ["Our DFT code, r²SCAN single point (48 atoms, 16 k-points): 24 s on 4 vCPUs (AMD EPYC).", "Our DFT code, HSE06 single point with band energies (48 atoms, 16 k-points, bands at 1 k-point): 5.1 min on 32 vCPUs (AMD EPYC).", "Our DFT code, r²SCAN single point with band energies (48 atoms, 36 k-points, bands at 4 k-points): 16 s on 16 vCPUs (AMD EPYC).", "Our DFT code, r²SCAN DFPT Γ-point phonons, permittivity and Born charges with their ground state (48 atoms, 16 k-points, further k-points of its own for the field's response): 3.8 min on 16 vCPUs (AMD EPYC).", "pydefect, finite-size charge corrections, 16 runs: 2 to 5 s each on 4 vCPUs, summing to 45 s.", "Its runs, timed or not, include those on the perfect crystal, and any on an element, but not those behind its hull of competing phases."]}}